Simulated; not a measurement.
{"formula": "TaSe3", "space_group": "P2_1/m", "property": "band gap", "method": {"name": "HSE06, without phonons or spin–orbit coupling, but for the values that name the coupling", "program": "dft", "known_error": "In our tests HSE06 closed several narrow gaps, of up to 0.3 eV, and an optical one of 0.75 eV. A zero can also be false where the real crystal has a lower symmetry."}, "notes": ["The calculation keeps the crystal's symmetry, so it could miss a gap that needs orbitals or charges to order, or atoms to pair."], "values": {"band_gap_eV": 0.0, "band_gap_with_spin_orbit_eV": 0.0}, "structure": {"cell": {"a": 10.074, "b": 3.488, "c": 15.569, "beta": 108.06}, "sites": [["Ta", "2e", 0.0341, 0.25, 0.3823], ["Ta", "2e", 0.3346, 0.25, 0.0396], ["Ta", "2e", 0.3894, 0.25, 0.7056], ["Se", "2e", 0.123, 0.25, 0.5667], ["Se", "2e", 0.4068, 0.25, 0.2244], ["Se", "2e", 0.4623, 0.25, 0.9067], ["Se", "2e", 0.5811, 0.25, 0.4136], ["Se", "2e", 0.7567, 0.25, 0.5852], ["Se", "2e", 0.7762, 0.25, 0.2525], ["Se", "2e", 0.8249, 0.25, 0.0753], ["Se", "2e", 0.8386, 0.25, 0.9249], ["Se", "2e", 0.938, 0.25, 0.7373]], "relaxed_in": "r²SCAN+rVV10", "starting_structure": "a calculated one from the Materials Project"}, "ground_state": {"method": "r²SCAN+rVV10", "program": "dft", "energy_above_hull_meV_per_atom": 11, "band_gap_eV": 0.0, "band_gap_with_spin_orbit_eV": 0.0, "magnetic_order": "none"}, "notes_on_the_results": {"notes": ["When HSE06 is made self-consistent with spin–orbit coupling, there is still no gap.", "The remaining notes are on the crystal's structure and ground state.", "The crystal lies 11 meV per atom above another structure of this formula, one from the Materials Project in space group P2_1/m too but with its atoms arranged differently."]}, "run_times": {"this_property": ["HSE06 single point with band energies (24 atoms, 30 k-points, bands at 7 k-points): 6.8 min on 32 vCPUs (AMD EPYC).", "HSE06 single point (24 atoms, 30 k-points): 5.5 min on 32 vCPUs (AMD EPYC).", "r²SCAN+SOC single point with band energies (24 atoms, 60 k-points, with a search for the band edges over many further k-points): 1.9 min on 16 vCPUs (AMD EPYC).", "HSE06+SOC single point with band energies (24 atoms, 30 k-points, bands at 3 k-points): 17 h on 8 vCPUs (AMD EPYC).", "r²SCAN single point (24 atoms, 24 k-points): 18 s on 4 vCPUs (AMD EPYC).", "r²SCAN single point (24 atoms, 168 k-points): 28 s on 16 vCPUs (AMD EPYC).", "r²SCAN single point with band energies (24 atoms, 84 k-points, bands at 168 k-points): 60 s on 16 vCPUs (AMD EPYC).", "Together these used 143 vCPU-hours."]}}